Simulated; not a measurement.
{"formula": "Y3O4Br", "space_group": "Cmcm", "property": "point defect", "of": {"defect": "interstitial Y"}, "method": {"name": "DD-RSH-CAM supercell at one k-point, with the atoms held where r²SCAN left them after a search in PBEsol, and corrected for its size", "program": "VASP 6.6.1, with our DFT code for the band gap and the permittivities, and pydefect 0.10.1 for the correction"}, "notes": ["Charges from +3 to −1 were calculated, in a supercell of 80 atoms whose images lie 11.6 Å apart. There, at one mean-value k-point, away from Γ, VASP relaxed 17 defect structures with PBEsol, and then, with r²SCAN, the best at each charge that the defect held. A relaxation stops, often at its first step in the second functional, once it is predicted to gain under 4 meV more in the first or 8 meV in the second, and that gain is counted. One that runs out of steps may have up to 50 meV left. The size correction (after Kumagai and Oba) uses a static permittivity of 9.4 to 15.0 by axis.", "Each charge's spin was chosen at a k-point that splits degenerate levels, and in PBEsol unless another came close there, so a higher one may be the true one. Only its likeliest places were calculated, so a lower one may have been missed. Only the nearest neighbours are listed, so longer bonds may be left out.", "The remaining notes are on the crystal's structure and ground state.", "The gap in r²SCAN is typically 20 to 30% too narrow, by our tests."], "caution": "Some of these results are doubtful; see the notes after them.", "structure": {"cell": {"a": 4.064, "b": 11.721, "c": 11.616}, "sites": [["Y", "4c", 0, 0.3819, 0.25], ["Y", "8f", 0, 0.3141, 0.603], ["O", "4c", 0, 0.5666, 0.25], ["O", "4c", 0, 0.809, 0.25], ["O", "8f", 0, 0.27, 0.0896], ["Br", "4a", 0, 0, 0]], "relaxed_in": "r²SCAN", "starting_structure": "a calculated one from the Materials Project"}, "values": {"host_band_gap_eV": 7.19, "stable_charges": [3, 2, 1, 0], "transition_levels": [{"charges": "+3/+2", "above_valence_band_eV": 5.44, "below_conduction_band_eV": 1.75}, {"charges": "+2/+1", "above_valence_band_eV": 5.68, "below_conduction_band_eV": 1.51}, {"charges": "+1/0", "above_valence_band_eV": 6.76, "below_conduction_band_eV": 0.43}]}, "ground_state": {"method": "r²SCAN", "program": "our DFT code", "energy_above_hull_meV_per_atom": 0, "magnetic_order": "none"}, "notes_on_the_results": {"notes": ["VASP then ran DD-RSH-CAM on five of the defect's structures and on the perfect cell, with the atoms held. Those are the states that were stable in r²SCAN or might become so, and the hybrid hasn't tested any other charge. The valence-band top is the perfect cell's highest level, moved by r²SCAN's step from its k-point to the true top, and the gap of 7.2 eV is DD-RSH-CAM's by our DFT code. DD-RSH-CAM's share of exact exchange falls from 100% at short range to 26% at long range, which is the inverse of the crystal's electronic permittivity, and is half way between at 0.4 Å.", "As the Fermi level rises through the gap, the defect's charge goes from +3 to +2, then +1, then 0. (+3/+2) lies 5.44 eV above the valence-band top and 1.75 eV below the conduction-band bottom. (+2/+1) lies 5.68 eV above the valence-band top and 1.51 eV below the conduction-band bottom. (+1/0) lies 6.76 eV above the valence-band top and 0.43 eV below the conduction-band bottom. No negative state was found to be stable in the gap (though the crossing (0/−1) lies only 0.07 eV inside the conduction band).", "Counting from the valence-band top, the study from r²SCAN's energies, in HSE06's gap of 5.8 eV, has (+3/+2) at 4.31 eV; (+2/+1) at 4.54 eV; (+1/0) at 5.49 eV. That puts (+3/+2) 1.46 eV, (+2/+1) 1.24 eV and (+1/0) 0.28 eV below HSE06's conduction-band bottom.", "At a charge of +3, it has 4 O at 2.12 to 2.26 Å and 2 Br at 3.08 Å. At a charge of +2, with one unpaired electron and 57% of the atoms' spin on one Y, it has 6 O at 2.22 to 2.89 Å and 2 Br at 3.14 Å. At a charge of +1, with two unpaired electrons and 57% of the atoms' spin on one Y, it has 6 O at 2.29 to 2.97 Å and 2 Br at 3.12 Å. At a charge of 0, with one unpaired electron and 52% of the atoms' spin on one Y, it has 6 O at 2.35 to 2.89 Å and 2 Br at 3.15 Å.", "The charge +2 is stable by only 0.12 eV, which is within this method's error, so it may not be stable at all. In our tests on nine oxides of Zn, Cd or main-group metals, DD-RSH-CAM's gap was always wider than the measured one, by 0.7 eV on average. So this gap may be too wide, and levels may lie nearer one edge or both than is given."], "on_the_method": {"known_error": "This sort of defect wasn't checked systematically, but donors' levels deeper than 0.1 eV were 0.4 eV from measured ones on average, and anion vacancies' 0.2 eV."}}, "run_times": {"this_property": ["Our DFT code, r²SCAN DFPT permittivity and Born charges with their ground state (16 atoms, 40 k-points, further k-points of its own for the field's response): 18 s on 16 vCPUs (AMD EPYC).", "Our DFT code, RPA@r²SCAN dielectric matrix at one q-point with its ground state (16 atoms, 3 k-points, 1,154 empty bands, 150 eV screening cutoff): 25 s on 16 vCPUs (AMD EPYC).", "Our DFT code, DD-RSH-CAM single point (16 atoms, 24 k-points): 42 s on 16 vCPUs (AMD EPYC).", "Our DFT code, DD-RSH-CAM's screened stand-in single point with band energies (16 atoms, 24 k-points, bands at 1 k-point): 51 s on 16 vCPUs (AMD EPYC).", "Our DFT code, r²SCAN single point (16 atoms, 40 k-points): 7 s on 4 vCPUs (Intel Xeon 6975P-C).", "Our DFT code, HSE06 single point with band energies (16 atoms, 24 k-points, bands at 1 k-point): 62 s on 16 vCPUs (AMD EPYC).", "Our DFT code, r²SCAN single point with band energies (16 atoms, 96 k-points, bands at 4 k-points): 12 s on 4 vCPUs (AMD EPYC).", "Our DFT code, r²SCAN DFPT Γ-point phonons, permittivity and Born charges with their ground state (16 atoms, 40 k-points, further k-points of its own for the field's response): 46 s on 16 vCPUs (AMD EPYC).", "pydefect, finite-size charge corrections, 24 runs: 2 to 3 s each on 4 vCPUs (AMD EPYC), summing to 69 s.", "Its runs, timed or not, include those on the perfect crystal, and the semilocal search for the defect's structures."]}}